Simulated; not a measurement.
{"formula": "TlCdO(PO4)", "space_group": "C2/c", "property": "refractive index and optical absorption", "method": {"name": "r²SCAN by independent particles, moved to HSE06's gap, without excitons, local fields, phonons or spin–orbit coupling", "program": "dft", "known_error": "In our tests on 54 crystals with direct gaps over 1.2 eV, it missed the refractive index measured below the gap by 3% on average, while Abbe numbers were about a quarter too high, and absorption near the edge was often only half the measured."}, "notes": ["Local fields, which are strong in a molecule or a molecular ion, would lower the index most along its bonds, and can halve the birefringence. If p, d or f levels of Tl form a band edge, spin–orbit coupling mixes them, which can brighten a weak or forbidden transition, though not one that parity forbids, and can shrink the spread between polarisations.", "The onsets share the error of HSE06's gap. In our tests on 31 oxides and halides of Zn, Cd, Ga, In, Ge, Sn or Sb, HSE06's gap was nearly always narrower than the measured one, by 0.55 eV on average.", "The remaining notes are on the crystal's structure and ground state.", "The gap of an oxide of Zn, Cd, In or tetravalent Sn in r²SCAN is often half the real one."], "values": {"refractive_index_at_long_wavelengths": 1.88, "electronic_permittivity": 3.55, "refractive_index_at_589_nm": 1.92, "refractive_index_at_589_nm_by_polarisation": {"nearly perpendicular to the bc plane": 1.85, "along b": 1.96, "at 5° from c": 1.97}, "birefringence_at_long_wavelengths": 0.108, "birefringence_at_589_nm": 0.119, "abbe_number": 30, "onset_of_direct_absorption_at_1_per_μm_eV": 3.92, "onset_above_band_gap_eV": 1.18, "onset_of_direct_absorption_at_10_per_μm_eV": 4.81, "direct_absorption_at_589_nm_per_μm": 0, "efficiency_of_an_ideal_solar_cell_0.5_μm_thick_by_direct_absorption_percent": 0.5}, "structure": {"cell": {"a": 7.022, "b": 8.961, "c": 7.18, "beta": 111.07}, "sites": [["Tl", "4a", 0, 0, 0], ["Cd", "4e", 0, 0.343, 0.25], ["P", "4e", 0, 0.6689, 0.25], ["O", "4e", 0, 0.108, 0.25], ["O", "8f", 0.1171, 0.233, 0.6501], ["O", "8f", 0.1461, 0.4381, 0.9086]], "relaxed_in": "r²SCAN", "starting_structure": "a calculated one from the Alexandria database"}, "ground_state": {"method": "r²SCAN", "program": "dft", "energy_above_hull_meV_per_atom": 43, "magnetic_order": "none"}, "notes_on_the_results": {"notes": ["Every transition is moved up by 1.12 eV, which makes the least direct gap 3.01 eV, as in HSE06. The band gap in HSE06 is 2.74 eV, and without phonons nothing is absorbed between the two.", "The transition across r²SCAN's least direct gap, at Γ, is forbidden or nearly so: its Kane energy 2|p|²/m is under 0.01 eV. The first transition at that point whose mean Kane energy is 1 eV or more lies 1.53 eV higher.", "Direct absorption that is under 1 per μm, but can still matter in a thick piece, begins at the least direct gap of 3.01 eV.", "Some polarisation reaches 1 per μm at 3.71 eV, and at 4.13 eV all of them do, a spread of 0.42 eV. The first polarisation lies at 40° from a and the last along b, 90° apart.", "Up to 10 eV, the mean ε₂, smoothed by 0.1 eV, has a peak of 2.9 at 7.0 eV.", "Sunlight (AM1.5G) offers 3.7 mA/cm² above the band gap of 2.74 eV, of which a film 500 nm thick on a mirror, with no reflection at its front, absorbs 0.2 by direct transitions. With only the radiative loss of a perfect absorber with that gap, a film's efficiency would be 0.5%."]}, "run_times": {"this_property": ["HSE06 single point with band energies (16 atoms, 45 k-points, bands at 5 k-points): 29 s on 16 vCPUs (Intel Xeon).", "r²SCAN single point with independent-particle optics (16 atoms, 100 k-points, 115 bands, k·p interpolation between the k-points): 69 s on 4 vCPUs (Intel Xeon).", "r²SCAN single point with independent-particle optics (16 atoms, 100 k-points, 1 k-point for the optics, 23 empty bands): 31 s on 4 vCPUs (Intel Xeon).", "Together these used 14 vCPU-minutes."]}}